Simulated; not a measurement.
{"formula": "K2MnSnCl6", "space_group": "P-1", "property": "refractive index and optical absorption", "method": {"name": "r²SCAN+U+rVV10 by independent particles, moved to HSE06's gap, without excitons, local fields, phonons or spin–orbit coupling", "program": "dft", "known_error": "We have no test on magnets, and in our tests on 54 other crystals with direct gaps over 1.2 eV, it missed the refractive index measured below the gap by 3% on average."}, "notes": ["In a magnet one shift for all transitions is crude, and those within an ion's own shell, which colour many such crystals, are missing.", "Spin–orbit coupling, which is left out, narrows the band gap by an estimated 0.06 eV, and may move the onsets by as much.", "The onsets share the error of HSE06's gap. We have no test on such magnets, and in our tests on 44 magnetic insulators of 3d metals HSE06 missed the measured gap by 0.7 eV on average.", "The remaining notes are on the crystal's structure and ground state.", "In our tests on five chlorides and bromides, the gap in r²SCAN with a U was up to 1.5 eV too narrow.", "r²SCAN+U+rVV10 can choose the wrong magnetic order, or give one to a crystal that really has none."], "structure": {"cell": {"a": 7.23, "b": 7.227, "c": 7.288, "alpha": 118.64, "beta": 90.48, "gamma": 119.3}, "sites": [["K", "2i", 0.2416, 0.5046, 0.7706], ["Mn", "1a", 0, 0, 0], ["Sn", "1f", 0.5, 0, 0.5], ["Cl", "2i", 0.1925, 0.4766, 0.1941], ["Cl", "2i", 0.2058, 0.071, 0.3348], ["Cl", "2i", 0.3094, 0.0134, 0.8357]], "relaxed_in": "r²SCAN+U+rVV10 (U = 1.7 eV on Mn)", "starting_structure": "a calculated one from the Alexandria database"}, "values": {"refractive_index_at_long_wavelengths": 1.87, "electronic_permittivity": 3.49, "refractive_index_at_589_nm": 1.93, "refractive_index_at_589_nm_by_polarisation": {"at 24° from b": 1.92, "at 12° from a": 1.93, "at 53° from c": 1.95}, "birefringence_at_long_wavelengths": 0.026, "birefringence_at_589_nm": 0.028, "abbe_number": 18, "onset_of_direct_absorption_at_1_per_μm_eV": 3.92, "onset_above_band_gap_eV": 0.19, "onset_of_direct_absorption_at_10_per_μm_eV": 4.2, "direct_absorption_at_589_nm_per_μm": 0, "efficiency_of_an_ideal_solar_cell_0.5_μm_thick_by_direct_absorption_percent": 0.1}, "ground_state": {"method": "r²SCAN+U+rVV10", "program": "dft", "energy_above_hull_meV_per_atom": 40, "magnetic_order": "antiferromagnetic"}, "notes_on_the_results": {"notes": ["Every transition is moved up by 0.56 eV, which makes the least direct gap 3.82 eV, as in HSE06. The band gap in HSE06 is 3.73 eV, and without phonons nothing is absorbed between the two.", "The transition across r²SCAN+U+rVV10's least direct gap is forbidden or nearly so: its Kane energy 2|p|²/m is under 0.01 eV. The first transition at that point whose mean Kane energy is 1 eV or more lies 0.47 eV higher.", "The polarisations' onsets lie close together: their spread, from where one reaches 1 per μm to where all do, is 0.06 eV.", "Up to 11 eV, the mean ε₂, smoothed by 0.1 eV, has peaks of 3.7 at 4.5 eV, 3.1 at 6.3 eV and 4.1 at 10.0 eV."]}, "run_times": {"this_property": ["HSE06 single point with band energies (20 atoms, 12 k-points, bands at 6 k-points, spin-polarised): 24 s on 16 vCPUs (AMD EPYC).", "r²SCAN+U+rVV10 single point with independent-particle optics (20 atoms, 72 k-points, 198 bands, k·p interpolation between the k-points, spin-polarised): 91 s on 16 vCPUs (AMD EPYC).", "r²SCAN+U+rVV10 single point with independent-particle optics (20 atoms, 72 k-points, 1 k-point for the optics, 53 empty bands, spin-polarised): 69 s on 16 vCPUs (Intel Xeon).", "Together these used 49 vCPU-minutes."]}}